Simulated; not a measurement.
{"formula": "ThZr2F12", "space_group": "C2/m", "property": "orbital make-up of the electronic states", "method": {"name": "r²SCAN, with Löwdin's projections of the states", "program": "our DFT code", "known_error": "In our tests on 61 crystals, our DFT code and VASP agreed within 0.05 eV on a centre and 1 point on a share nine times in ten, but another choice of orbitals often changes a share by 10 to 60% of itself, and typically moves a centre by 0.1 eV, or by 0.3 for an early metal's d and 0.7 for a metal's p."}, "notes": ["Our DFT code projects the states on free atoms' orbitals, made orthogonal by Löwdin's method, and our own script averages over energy, so counts and shares are approximate.", "A shell's centre is the mean energy of the middle 80% of its filled states, over all its element's atoms, and its marks are the means around their 10% and 90% points. Its count includes its share of the bonds, so a formally empty shell has one too.", "What a shell has below the lowest energy that is counted, as in the 2s bands of N, O and F, is left out, so its count can be short.", "Energies are from the valence-band top, and states are counted down to −12 eV. A shell may have gaps between its marks, so its centre is a mean and needn't be a level. Weight in a distant band can pull a mark far out, and the centre too.", "The shares of the highest filled and the lowest empty state are means over any states that are degenerate with them. Those within 0.3 eV can differ, since a flatter band nearby can outweigh that state.", "In reality the 5f states of Th are much changed by spin–orbit coupling and by correlation, which are left out, so their figures are only a rough guide.", "The rest of the states lies in shells that aren't named, such as most elements' outer s, or in no orbital, as between the atoms. Most metals' empty p shells aren't projected on, so their neighbours' counts and shares take in part of that weight.", "The d shell of Th is wide enough to take in part of the neighbours' states, so its weight in the filled states can be too high.", "The f shell of Th is empty in the free atom, so its count is mixed in from other states, and its weight in the filled states depends much on the projection.", "r²SCAN puts the empty f levels of Th too low, so their share of the lowest empty states can be too high.", "These states are calculated without spin–orbit coupling, which would split Th 5f and Th 6d.", "The remaining notes are on the crystal's structure and ground state.", "The gap of a halide in r²SCAN is typically 25 to 35% too narrow, by our tests."], "structure": {"cell": {"a": 12.583, "b": 10.548, "c": 7.878, "beta": 127.99}, "sites": [["Th", "4g", 0, 0.2216, 0], ["Zr", "4i", 0.189, 0, 0.5706], ["Zr", "4i", 0.3514, 0, 0.2266], ["F", "2a", 0, 0, 0], ["F", "2c", 0, 0, 0.5], ["F", "4h", 0, 0.3882, 0.5], ["F", "4i", 0.2226, 0, 0.8606], ["F", "4i", 0.2881, 0, 0.4286], ["F", "8j", 0.0668, 0.3734, 0.8659], ["F", "8j", 0.08, 0.139, 0.3365], ["F", "8j", 0.1834, 0.3515, 0.2802], ["F", "8j", 0.212, 0.1441, 0.1123]], "relaxed_in": "r²SCAN", "starting_structure": "a measured one from the Crystallography Open Database"}, "values": {"filled_shells": {"Th 6d": {"electrons_per_atom": 1.1, "centre_eV": -2.93, "lower_mark_eV": -3.7, "upper_mark_eV": -1.5}, "Th 5f": {"electrons_per_atom": 0.5, "centre_eV": -2.04, "lower_mark_eV": -3.3, "upper_mark_eV": -0.8}, "Zr 4d": {"electrons_per_atom": 1.4, "centre_eV": -3.03, "lower_mark_eV": -3.8, "upper_mark_eV": -1.7}, "F 2p": {"electrons_per_atom": 5.5, "centre_eV": -1.69, "lower_mark_eV": -3.4, "upper_mark_eV": -0.4}}, "shares_within_0.3_eV_of_the_valence_band_top_percent": {"F 2p": 99}, "shares_within_0.3_eV_of_the_conduction_band_bottom_percent": {"Zr 4d": 74, "Th 5f": 14, "F 2p": 8, "Th 6d": 2, "the rest": 2}, "shares_of_the_highest_filled_state_percent": {"F 2p": 99, "the rest": 1}, "shares_of_the_lowest_empty_state_percent": {"Zr 4d": 72, "Th 5f": 17, "F 2p": 5, "Th 6d": 3, "the rest": 2}}, "ground_state": {"method": "r²SCAN", "program": "our DFT code", "energy_above_hull_meV_per_atom": 1, "magnetic_order": "none"}, "run_times": {"this_property": ["Our DFT code, r²SCAN single point with density of states (30 atoms, 4×4×4 k-mesh, 576-point k-mesh for the density of states): 80 s on 16 vCPUs (AMD EPYC)."]}}